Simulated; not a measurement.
{"formula": "NiPt6Cu", "space_group": "P4/mmm", "property": "magnetocrystalline anisotropy and orbital moments", "method": {"name": "r²SCAN with spin–orbit coupling, by second variation with a local stand-in for r²SCAN's exchange–correlation kernel in the spins' response", "program": "dft", "known_error": "On 20 ferromagnetic metals in our tests, given their measured structures and orders, it had the measured easy direction for 15 and the anisotropy constant within a factor of two for 10, but another order can reverse its sign."}, "notes": ["In the calculated order, spins are opposed in all of the Ni–Ni pairs at 3.86 Å and in none at 5.47 Å. The real crystal's pattern can be another.", "Orbital moments are means over a site's atoms, within atomic spheres, in second variation, and positive where parallel to the atom's spin.", "The finest k-mesh has 6,561 points, with 131 empty bands and a smearing of 0.1 eV.", "The anisotropy is for 0 K, and includes the dipolar energy. We haven't tested the orbital moments against measurements.", "The remaining notes are on the crystal's structure and ground state.", "r²SCAN can give a metal moments that are too large, or that the real one lacks, and can choose the wrong order."], "caution": "Some of these results are doubtful; see the notes after them.", "structure": {"cell": {"a": 3.865, "c": 7.697}, "sites": [["Ni", "1a", 0, 0, 0], ["Pt", "1c", 0.5, 0.5, 0], ["Pt", "1d", 0.5, 0.5, 0.5], ["Pt", "4i", 0, 0.5, 0.248], ["Cu", "1b", 0, 0, 0.5]], "relaxed_in": "r²SCAN", "starting_structure": "a calculated one from the Alexandria database"}, "values": {"anisotropy_constant_MJ_per_m3": -0.2, "anisotropy_energy_meV_per_magnetic_atom": -0.14, "easy_plane_at_right_angles_to": "c", "direction_is_clear_of_the_k_point_error": true, "orbital_moments_μB": {"spins along c": {"Ni": 0.031}, "spins along a": {"Ni": 0.022}}}, "ground_state": {"method": "r²SCAN", "program": "dft", "energy_above_hull_meV_per_atom": 8, "magnetic_order": "antiferromagnetic"}, "notes_on_the_results": {"notes": ["Spin–orbit coupling is added to the collinear state by second variation. In r²SCAN the spin moments within atomic spheres are Ni ±1.08 μB.", "The spins lie in the plane at right angles to c. Along c they cost 0.143 meV per magnetic atom more, so K = −0.199 MJ/m³, to within about 0.050 from the k-points and their smearing.", "In meV per magnetic atom, the energy along a less that along c is made of −0.145 from spin–orbit coupling in second variation and +0.003 from the dipolar fields of every atom's moment (without a sample's shape). Half the change in each element's spin–orbit energy is Ni +0.383, Pt −0.530, Cu −0.040. That splits what two elements cause together equally between them, and would add up to the first part if second order were exact.", "The elements' parts nearly cancel, so second variation may be far off a self-consistent result."]}, "run_times": {"this_property": ["r²SCAN single point with force-theorem magnetic anisotropy, 3 runs (16 atoms, 243 k-points, spin-polarised): from 80 s to 8.4 min (6,561-point k-mesh for the non-self-consistent bands) on 16 vCPUs (AMD EPYC), summing to 13 min.", "pymatgen, Ewald sums of magnetic dipoles: 1 s on 4 vCPUs (Intel Xeon).", "Together these used 3.5 vCPU-hours."]}}